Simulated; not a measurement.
{"formula": "Ba(H2PO4)2", "space_group": "Pccn", "property": "effective masses", "method": {"name": "r²SCAN without spin–orbit coupling or phonons, as the bare bands' conductivity masses, averaged over each edge's carriers at 300 K", "program": "The DFT code and BoltzTraP2 26.3.1", "known_error": "We have no test on bands as narrow as its holes', whose masses depend strongly on the functional, and whose real carriers often hop as small polarons, while in our tests the electrons' masses of 12 semiconductors were 8% off HSE06's."}, "notes": ["A carrier's mass is the harmonic mean over directions.", "The distance to the next band is the least at one k-point, among the states within 0.1 eV of the edge.", "The remaining notes are on the crystal's structure and ground state.", "The gap in r²SCAN is typically 20 to 30% too narrow, by our tests."], "caution": "The crystal's structure or ground state is in some doubt; see the notes after the results.", "structure": {"cell": {"a": 7.801, "b": 10.312, "c": 8.559}, "sites": [["Ba", "4c", 0.25, 0.25, 0.0981], ["H", "8e", 0.0861, 0.5817, 0.2013], ["H", "8e", 0.1798, 0.6149, 0.9506], ["P", "8e", 0.0722, 0.5748, 0.7097], ["O", "8e", 0.0312, 0.0722, 0.2504], ["O", "8e", 0.0805, 0.1409, 0.8608], ["O", "8e", 0.0961, 0.6471, 0.8719], ["O", "8e", 0.237, 0.5687, 0.6174]], "relaxed_in": "r²SCAN", "starting_structure": "a measured one from the Crystallography Open Database"}, "values": {"electron_mass_mₑ": 0.51, "electron_masses_by_direction_mₑ": {"along a": 0.5, "along b": 0.51, "along c": 0.53}, "electron_density_of_states_mass_mₑ": 0.51, "effective_density_of_conduction_states_at_300_K_per_cm3": 9.1e+18, "conduction_bottom_at": "Γ", "distance_to_the_next_conduction_band_eV": 1.18, "hole_mass_mₑ": 6.0, "hole_masses_by_direction_mₑ": {"along b": 3.9, "along a": 4.9, "along c": 28}, "hole_density_of_states_mass_mₑ": 6.1, "effective_density_of_valence_states_at_300_K_per_cm3": 3.8e+20, "valence_top_at": "Γ", "distance_to_the_next_valence_band_eV": 0.0}, "ground_state": {"method": "r²SCAN", "program": "dft", "energy_above_hull_meV_per_atom": 0, "magnetic_order": "none"}, "notes_on_the_results": {"notes": ["The remaining notes are on the crystal's structure and ground state.", "Learned potentials relaxed some other structures of this formula and put them higher, and DFT didn't calculate them, so one may still be lower."]}, "run_times": {"this_property": ["r²SCAN single point with band energies, 6 runs (60 atoms, 3×3×3 k-mesh): from 11 s (bands at 4 k-points) to 99 s (bands at 320 k-points) on 16 vCPUs (AMD EPYC), summing to 5.3 min.", "BoltzTraP2, band interpolation and Boltzmann transport (60 atoms, 14 bands, 234 irreducible k-points): 10 s on 4 vCPUs (AMD EPYC).", "Together these used 86 vCPU-minutes."]}}